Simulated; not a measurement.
{"formula": "Tl2CeAg2Te4", "space_group": "C2/m", "property": "relaxed structure and formation energy", "method": {"name": "r²SCAN+rVV10", "program": "our DFT code", "known_error": "On compounds with a large volume per atom in our tests, it missed measured formation enthalpies by 0.06 eV per atom and volumes by 1.7% on average. Its competing phases and elements may have used any of our builds. Put on one zero, their energies agreed within 0.13 meV per atom in nine of ten, but about one magnetic run in fifty ended in another state."}, "notes": ["A learned potential took the relaxation's first steps, and DFT finished it. No distortion of lower symmetry was looked for, except any that an order of spins or orbitals brings, so the crystal may be unstable against one.", "The values with spin–orbit coupling rest on a further run, with no atom moved. All the others leave it out. In our tests on six compounds, our DFT code and VASP differed by 0.01 eV per atom on average in the coupling's effect on the formation energy.", "The hull is built from a list of measured and predicted phases of these elements, in the same method. Most of those were relaxed by a learned potential and then loosely by DFT, which in a few left the potential's cell as it was.", "In our tests the cohesive energies of 22 transition metals missed by 0.4 eV per atom on average, and a compound carries its elements' errors in proportion.", "Without spin–orbit coupling, which lowers free atoms of Tl, Pb, Bi and Po, the cohesive energy is too high.", "A label such as Te1 counts that element's sites, in the structure's order.", "The formation energy is relative to hcp Tl, fcc Ag, fcc Ce and trigonal Te.", "Our list of phases has no other structure of this formula, so none was compared.", "r²SCAN leaves the 4f electron of trivalent Ce at the Fermi level, which can make an insulator a metal. A partly filled 4f shell has several states in r²SCAN, and a calculation can end in one that is up to 0.1 eV per atom above the lowest.", "Its two gaps alone don't show whether spin–orbit coupling has inverted the bands.", "r²SCAN+rVV10 puts Cu's and Ag's filled d levels too high, so such a compound's gap is typically 0.6 to 1.1 eV too narrow, and can close."], "caution": "Some of these results are doubtful; see the notes after them.", "values": {"formation_energy_eV_per_atom": -0.665, "energy_above_hull_meV_per_atom": 2, "cohesive_energy_eV_per_atom": 3.49, "band_gap_eV": 0.24, "gap_is_direct": false, "least_direct_gap_eV": 0.29, "density_g_per_cm3": 7.77, "volume_Å3_per_atom": 30.26, "magnetic_order": "none", "formation_energy_with_spin_orbit_eV_per_atom": -0.638, "band_gap_with_spin_orbit_eV": 0.14, "least_direct_gap_with_spin_orbit_eV": 0.24, "dimensions_of_bonding": 3, "is_polar": false, "nearest_neighbours_Å": {"Ag–Te": 2.81, "Ce–Te": 3.09, "Tl–Te": 3.39}, "neighbours": {"Tl": "7 Te at 3.39 to 3.64 Å and 1 Tl at 3.50 Å", "Ag": "4 Te (1 at 2.81, 2 at 2.84 and 1 at 2.89 Å) and 2 Ag at 2.99 Å [AgTe₄ tetrahedron, angles 103 to 117°]", "Ce": "6 Te (2 at 3.09 and 4 at 3.11 Å) [CeTe₆ octahedron, angles 85 to 95°]", "Te1": "3 Ag (2 at 2.84 and 1 at 2.89 Å), 1 Ce at 3.09 Å and 4 Tl (2 at 3.58 and 2 at 3.64 Å)", "Te2": "1 Ag at 2.81 Å, 2 Ce at 3.11 Å and 3 Tl (1 at 3.39 and 2 at 3.40 Å)"}, "shortest_distances_of_other_pairs_Å": {"Ag–Ce": 3.75, "Tl–Ag": 3.9}, "lowest_mixture_of_other_formulas": [{"formula": "TlAgTe", "space_group": "Pnma", "share_of_atoms": 0.667, "formation_energy_eV_per_atom": -0.243, "structure_is_from": "the Materials Project"}, {"formula": "Ce10Te19", "space_group": "P4_2/n", "share_of_atoms": 0.293, "formation_energy_eV_per_atom": -1.563, "structure_is_from": "the Materials Project"}, {"formula": "CeTe3", "space_group": "Cmcm", "share_of_atoms": 0.04, "formation_energy_eV_per_atom": -1.173, "structure_is_from": "the Materials Project"}], "energy_above_that_mixture_meV_per_atom": 2}, "structure": {"cell": {"a": 15.523, "b": 4.468, "c": 9.984, "beta": 128.14}, "sites": [["Tl", "4i", 0.3704, 0, 0.3001], ["Ag", "4i", 0.31, 0, 0.6252], ["Ce", "2a", 0, 0, 0], ["Te", "4i", 0.0743, 0, 0.3677], ["Te", "4i", 0.3383, 0, 0.9319]], "relaxed_in": "r²SCAN+rVV10", "before_relaxation": {"source": "a calculated one, made by putting other elements into a structure from the Materials Project or the Crystallography Open Database and relaxing it with the learned potential PET-OMat", "space_group": "C2/m", "cell": {"a": 15.953, "b": 4.519, "c": 10.14, "beta": 128.94}, "sites": [["Tl", "4i", 0.3688, 0, 0.2946], ["Ag", "4i", 0.3114, 0, 0.6248], ["Ce", "2a", 0, 0, 0], ["Te", "4i", 0.0758, 0, 0.3687], ["Te", "4i", 0.341, 0, 0.9308]]}}, "notes_on_the_results": {"notes": ["With a gap as narrow as this crystal's, r²SCAN+rVV10 can put the wrong valley lowest, as it does in Ge.", "Through its 7 Te, Tl shares faces with 3 Tl, edges with 4 Tl, 4 Ag and 3 Ce, and corners with 7 Ag and 4 Ce. Through its 4 Te, Ag shares edges with 4 Tl, 2 Ag and 2 Ce, and corners with 7 Tl, 2 Ag (Ag–Te–Ag 104°) and 1 Ce. Through its 6 Te, Ce shares edges with 6 Tl, 4 Ag and 2 Ce, and corners with 8 Tl and 2 Ag.", "No lower state came from starting with parallel or opposed spins.", "The band gap is indirect, from the zone-boundary point k = (1, 0, −0.5) to the zone-boundary point k = (0.5, 0.5, 0). The least direct gap lies at the zone-boundary point k = (1, 0, −0.5). Here k is in the reciprocal axes of the conventional cell.", "Its Ce comes out tetravalent, with no moment, which is doubtful in a compound without N, O, F or Cl: in our tests Ce was trivalent in all 30 such compounds that had a gap and a measured structure, though most of their formulas ask for that. So the real crystal, if it exists, may have moments on Ce, and then a narrower gap or none, whatever the method's usual error."]}, "run_times": {"relaxation_and_ground_state": ["The learned potential PET-MAD, first guess at the structure, which DFT may not use (9 atoms): 11 s on 4 vCPUs (Intel Xeon).", "Our DFT code, r²SCAN+rVV10 single point, 5 runs (9 atoms): from 13 s (48 k-points, light settings) to 30 s (40 k-points, spin-polarised) on 4 vCPUs (Intel Xeon), summing to 1.9 min.", "Our DFT code, r²SCAN+rVV10 single point, 5 runs: from 7 s (9 atoms, 192 k-points) to 39 s (18 atoms, 36 k-points, spin-polarised, light settings) on 16 vCPUs, summing to 92 s.", "Our DFT code, r²SCAN+rVV10 relaxation, 2 runs (9 atoms): 10 s (81 k-points, 7 steps) and 11 s (135 k-points, 2 steps) on 16 vCPUs.", "Our DFT code, r²SCAN+rVV10 single point (9 atoms, 48 k-points, spin-polarised, light settings): 1.7 min on 4 vCPUs (Intel Xeon).", "Our DFT code, r²SCAN+rVV10 single point with band energies, 2 runs (9 atoms, 96 k-points): 6 s (bands at 38 k-points) and 18 s (bands at 149 k-points) on 16 vCPUs (AMD EPYC).", "Our DFT code, r²SCAN+rVV10+SOC single point with band energies, 2 runs (9 atoms, 48 k-points): 8 s (bands at 12 k-points) and 13 s (with a search for the band edges over many further k-points) on 16 vCPUs (AMD EPYC).", "Together these used 57 vCPU-minutes."]}}